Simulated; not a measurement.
{"series": "A free film of monoclinic (P2₁/c) Hf0.5Zr0.5O2 with (111) faces, 3 layers of cations thick, bare", "what_changes": "the strain", "about": "These values are gathered from the members' own records, and the series may have further members that aren't given here. A pair of members is compared in the methods that have both. The methods disagree on it if two put it in opposite orders, each by more than any stated margin, and it's otherwise too close to tell if one is within that margin. Signs are counted likewise. A percentage is null where the mean size is within the margin. Agreement between methods doesn't show that they're right.", "quantities": [{"quantity": "the mean surface energy of its two faces, in J/m²", "methods_and_checks": ["Single points, in VASP unless another code is named, on r²SCAN+rVV10 structures that the learned potential PET-MAD searched, at 0 K with static nuclei. One-shot HSE06 is HSE06's energy and levels on r²SCAN+rVV10's orbitals, without self-consistency. r²SCAN+rVV10's bare surface energies, as means over Wulff shapes, against 17 measured on oxides, nearly all by calorimetry on powders: 28% off on average (our mark is 25%), and 7 are too large in size; the changes between them are 79% off (mark 50%), and 37 of 49 go the right way. This missed our marks. The measurements disagree too: monoclinic ZrO2 has 3.45 J/m² by its heat of solution (Radha et al., 2009), and 1.93 by that of adsorbing water (Drazin and Castro, 2015). r²SCAN+rVV10's shifts of the outer atoms, against 18 from diffraction on TiO2, Al2O3, MgO and ZnO: 64% off on average (our mark is 40%), and 12 are too large in size; 16 of 18 have the right sign. This missed our marks. A search with twice the effort, from another seed, found a lower form, by over 0.02 J/m², in 0 of 40 bare films that keep their phase. The largest gain was 0.00 J/m², or 0% of their mean surface energy. The records give the forms so found, but a film with no such start may have missed as much."], "members": [{"member": "at its crystal's own lattice", "r²SCAN+rVV10": 1.619, "r²SCAN": 1.393, "PBEsol": 1.323, "LDA": 1.562, "one-shot HSE06": 1.278, "HSE06": 1.276}, {"member": "with its lattice free", "r²SCAN+rVV10": 1.515, "r²SCAN": 1.305, "PBEsol": 1.223, "LDA": 1.414, "one-shot HSE06": 1.175, "HSE06": 1.173}], "agreement": {"margin": 0.02, "all methods": {"on_each_member's_sign": {"agree": 2, "disagree": 0}, "on_each_pair's_order": {"agree": 1, "disagree": 0}}, "r²SCAN against r²SCAN+rVV10": {"on_each_member's_sign": {"agree": 2, "disagree": 0}, "on_each_pair's_order": {"agree": 1, "disagree": 0}, "mean_difference": -0.218, "mean_absolute_difference_as_percent_of_the_mean_size": 13.9, "mean_absolute_difference_in_changes_between_members_as_percent_of_their_mean_size": 15.4}, "PBEsol against r²SCAN+rVV10": {"on_each_member's_sign": {"agree": 2, "disagree": 0}, "on_each_pair's_order": {"agree": 1, "disagree": 0}, "mean_difference": -0.294, "mean_absolute_difference_as_percent_of_the_mean_size": 18.8, "mean_absolute_difference_in_changes_between_members_as_percent_of_their_mean_size": 3.8}, "LDA against r²SCAN+rVV10": {"on_each_member's_sign": {"agree": 2, "disagree": 0}, "on_each_pair's_order": {"agree": 1, "disagree": 0}, "mean_difference": -0.079, "mean_absolute_difference_as_percent_of_the_mean_size": 5.0, "mean_absolute_difference_in_changes_between_members_as_percent_of_their_mean_size": 42.3}, "one-shot HSE06 against r²SCAN+rVV10": {"on_each_member's_sign": {"agree": 2, "disagree": 0}, "on_each_pair's_order": {"agree": 1, "disagree": 0}, "mean_difference": -0.34, "mean_absolute_difference_as_percent_of_the_mean_size": 21.7, "mean_absolute_difference_in_changes_between_members_as_percent_of_their_mean_size": 1.0}, "HSE06 against r²SCAN+rVV10": {"on_each_member's_sign": {"agree": 2, "disagree": 0}, "on_each_pair's_order": {"agree": 1, "disagree": 0}, "mean_difference": -0.342, "mean_absolute_difference_as_percent_of_the_mean_size": 21.9, "mean_absolute_difference_in_changes_between_members_as_percent_of_their_mean_size": 1.0}}}, {"quantity": "the film's energy over the compound's usual crystal, in meV per cation", "methods_and_checks": ["Single points, in VASP unless another code is named, on r²SCAN+rVV10 structures that the learned potential PET-MAD searched, at 0 K with static nuclei. One-shot HSE06 is HSE06's energy and levels on r²SCAN+rVV10's orbitals, without self-consistency. r²SCAN+rVV10's bare surface energies, as means over Wulff shapes, against 17 measured on oxides, nearly all by calorimetry on powders: 28% off on average (our mark is 25%), and 7 are too large in size; the changes between them are 79% off (mark 50%), and 37 of 49 go the right way. This missed our marks. The measurements disagree too: monoclinic ZrO2 has 3.45 J/m² by its heat of solution (Radha et al., 2009), and 1.93 by that of adsorbing water (Drazin and Castro, 2015). r²SCAN+rVV10's shifts of the outer atoms, against 18 from diffraction on TiO2, Al2O3, MgO and ZnO: 64% off on average (our mark is 40%), and 12 are too large in size; 16 of 18 have the right sign. This missed our marks. A search with twice the effort, from another seed, found a lower form, by over 0.02 J/m², in 0 of 40 bare films that keep their phase. The largest gain was 0.00 J/m², or 0% of their mean surface energy. The records give the forms so found, but a film with no such start may have missed as much."], "members": [{"member": "at its crystal's own lattice", "r²SCAN+rVV10": 825.1, "r²SCAN": 709.6, "PBEsol": 674.1, "LDA": 796.0, "one-shot HSE06": 651.5, "HSE06": 650.3}, {"member": "with its lattice free", "r²SCAN+rVV10": 771.9, "r²SCAN": 665.1, "PBEsol": 623.2, "LDA": 720.4, "one-shot HSE06": 598.7, "HSE06": 597.8}], "agreement": {"margin": 5.0, "all methods": {"on_each_member's_sign": {"agree": 2, "disagree": 0}, "on_each_pair's_order": {"agree": 1, "disagree": 0}}, "r²SCAN against r²SCAN+rVV10": {"on_each_member's_sign": {"agree": 2, "disagree": 0}, "on_each_pair's_order": {"agree": 1, "disagree": 0}, "mean_difference": -111.0, "mean_absolute_difference_as_percent_of_the_mean_size": 13.9, "mean_absolute_difference_in_changes_between_members_as_percent_of_their_mean_size": 16.4}, "PBEsol against r²SCAN+rVV10": {"on_each_member's_sign": {"agree": 2, "disagree": 0}, "on_each_pair's_order": {"agree": 1, "disagree": 0}, "mean_difference": -150.0, "mean_absolute_difference_as_percent_of_the_mean_size": 18.8, "mean_absolute_difference_in_changes_between_members_as_percent_of_their_mean_size": 4.3}, "LDA against r²SCAN+rVV10": {"on_each_member's_sign": {"agree": 2, "disagree": 0}, "on_each_pair's_order": {"agree": 1, "disagree": 0}, "mean_difference": -40.3, "mean_absolute_difference_as_percent_of_the_mean_size": 5.0, "mean_absolute_difference_in_changes_between_members_as_percent_of_their_mean_size": 42.1}, "one-shot HSE06 against r²SCAN+rVV10": {"on_each_member's_sign": {"agree": 2, "disagree": 0}, "on_each_pair's_order": {"agree": 1, "disagree": 0}, "mean_difference": -173.0, "mean_absolute_difference_as_percent_of_the_mean_size": 21.7, "mean_absolute_difference_in_changes_between_members_as_percent_of_their_mean_size": 0.8}, "HSE06 against r²SCAN+rVV10": {"on_each_member's_sign": {"agree": 2, "disagree": 0}, "on_each_pair's_order": {"agree": 1, "disagree": 0}, "mean_difference": -174.0, "mean_absolute_difference_as_percent_of_the_mean_size": 21.8, "mean_absolute_difference_in_changes_between_members_as_percent_of_their_mean_size": 1.3}}}, {"quantity": "the film's gap, in eV", "methods_and_checks": ["Single points, in VASP unless another code is named, on r²SCAN+rVV10 structures that the learned potential PET-MAD searched, at 0 K with static nuclei. One-shot HSE06 is HSE06's energy and levels on r²SCAN+rVV10's orbitals, without self-consistency. The crystals' ionisation energies in HSE06, one-shot or self-consistent, against 9 from photoemission on oxides and GaN: 7% off on average (our mark is 10%), and 3 are too large in size; the changes between them are 71% off (mark 50%), and 24 of 27 go the right way. This missed our marks. A search with twice the effort, from another seed, found a lower form, by over 0.02 J/m², in 0 of 40 bare films that keep their phase. The largest gain was 0.00 J/m², or 0% of their mean surface energy. The records give the forms so found, but a film with no such start may have missed as much. One-shot gaps are wider than self-consistent ones by 10% in TiO2, 32% in CeO2, and within 5% of them in our other compounds that had both."], "members": [{"member": "at its crystal's own lattice", "r²SCAN+rVV10": 4.3, "one-shot HSE06": 5.51, "HSE06": 5.41}, {"member": "with its lattice free", "r²SCAN+rVV10": 4.4, "one-shot HSE06": 5.63, "HSE06": 5.52}], "agreement": {"margin": 0.05, "all methods": {"on_each_member's_sign": {"agree": 2, "disagree": 0}, "on_each_pair's_order": {"agree": 1, "disagree": 0}}, "one-shot HSE06 against r²SCAN+rVV10": {"on_each_member's_sign": {"agree": 2, "disagree": 0}, "on_each_pair's_order": {"agree": 1, "disagree": 0}, "mean_difference": 1.22, "mean_absolute_difference_as_percent_of_the_mean_size": 28.0, "mean_absolute_difference_in_changes_between_members_as_percent_of_their_mean_size": 20.0}, "HSE06 against r²SCAN+rVV10": {"on_each_member's_sign": {"agree": 2, "disagree": 0}, "on_each_pair's_order": {"agree": 1, "disagree": 0}, "mean_difference": 1.11, "mean_absolute_difference_as_percent_of_the_mean_size": 25.6, "mean_absolute_difference_in_changes_between_members_as_percent_of_their_mean_size": 10.0}}}, {"quantity": "the crystal's ionisation energy through the film's faces, as their mean, in eV", "methods_and_checks": ["Single points, in VASP unless another code is named, on r²SCAN+rVV10 structures that the learned potential PET-MAD searched, at 0 K with static nuclei. One-shot HSE06 is HSE06's energy and levels on r²SCAN+rVV10's orbitals, without self-consistency. The crystals' ionisation energies in HSE06, one-shot or self-consistent, against 9 from photoemission on oxides and GaN: 7% off on average (our mark is 10%), and 3 are too large in size; the changes between them are 71% off (mark 50%), and 24 of 27 go the right way. This missed our marks. A search with twice the effort, from another seed, found a lower form, by over 0.02 J/m², in 0 of 40 bare films that keep their phase. The largest gain was 0.00 J/m², or 0% of their mean surface energy. The records give the forms so found, but a film with no such start may have missed as much. One-shot gaps are wider than self-consistent ones by 10% in TiO2, 32% in CeO2, and within 5% of them in our other compounds that had both."], "members": [{"member": "at its crystal's own lattice", "r²SCAN+rVV10": 7.29, "one-shot HSE06": 8.02, "HSE06": 7.98}, {"member": "with its lattice free", "r²SCAN+rVV10": 7.29, "one-shot HSE06": 8.02, "HSE06": 7.99}], "agreement": {"margin": 0.05, "all methods": {"on_each_member's_sign": {"agree": 2, "disagree": 0}, "on_each_pair's_order": {"agree": 0, "disagree": 0, "too_close_to_tell": 1}}, "one-shot HSE06 against r²SCAN+rVV10": {"on_each_member's_sign": {"agree": 2, "disagree": 0}, "on_each_pair's_order": {"agree": 0, "disagree": 0, "too_close_to_tell": 1}, "mean_difference": 0.73, "mean_absolute_difference_as_percent_of_the_mean_size": 10.0, "mean_absolute_difference_in_changes_between_members_as_percent_of_their_mean_size": null}, "HSE06 against r²SCAN+rVV10": {"on_each_member's_sign": {"agree": 2, "disagree": 0}, "on_each_pair's_order": {"agree": 0, "disagree": 0, "too_close_to_tell": 1}, "mean_difference": 0.695, "mean_absolute_difference_as_percent_of_the_mean_size": 9.5, "mean_absolute_difference_in_changes_between_members_as_percent_of_their_mean_size": null}}}]}